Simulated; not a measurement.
{"formula": "TiSnO4", "space_group": "Cm", "property": "elastic stiffness", "method": {"name": "r²SCAN, from the stresses under strains of about 1% with the atoms relaxed, at 0 K", "program": "dft", "known_error": "In our tests of r²SCAN on semiconductors and insulators without moments, the bulk modulus was typically 6% from the measured one (167 crystals), and the shear modulus 4%, mostly too high (57)."}, "notes": ["The constants are the independent ones, in Voigt's notation, with x along a and y in the plane of a and b.", "The first three moduli are a polycrystal's, as Hill's means of Reuss's and Voigt's bounds, and they give the sound speeds and the Debye temperature. The hydrostatic bulk modulus is a single crystal's, in the limit of zero pressure. The minimum conductivity is Cahill's estimate of what vibrations alone would carry in the same solid fully disordered, at high temperature, and isn't the crystal's.", "An elastically stable crystal can still have unstable vibrations.", "The values leave out spin–orbit coupling.", "The remaining notes are on the crystal's structure and ground state.", "The gap in r²SCAN is typically 20 to 30% too narrow, by our tests."], "values": {"bulk_modulus_GPa": 198, "shear_modulus_GPa": 99.2, "young_modulus_GPa": 255, "poisson_ratio": 0.29, "elastically_stable": true, "elastic_constants_GPa": {"C11": 349, "C12": 95.1, "C13": 149, "C22": 441, "C23": 106, "C33": 351, "C44": 82.3, "C55": 129, "C66": 76.0, "C15": 28.5, "C25": 67.6, "C35": 28.1, "C46": 36.0}, "density_g_per_cm3": 5.64, "hydrostatic_bulk_modulus_GPa": 191, "bulk_modulus_bounds_GPa": [191, 205], "shear_modulus_bounds_GPa": [88.2, 110], "universal_anisotropy_index": 1.3, "bulk_over_shear_modulus": 2.0, "young_moduli_along_x_y_z_GPa": [279, 375, 276], "linear_compressibilities_along_x_y_z_per_TPa": [1.81, 1.73, 1.69], "longitudinal_sound_speed_km_per_s": 7.65, "transverse_sound_speed_km_per_s": 4.19, "mean_sound_speed_km_per_s": 4.68, "debye_temperature_K": 620, "minimum_lattice_thermal_conductivity_W_per_m_K": 1.8}, "structure": {"cell": {"a": 9.078, "b": 6.603, "c": 7.346, "beta": 112.33}, "sites": [["Ti", "2a", 0, 0, 0], ["Ti", "2a", 0.02, 0, 0.5073], ["Ti", "2a", 0.3414, 0, 0.8175], ["Sn", "2a", 0.343, 0, 0.317], ["Sn", "2a", 0.6761, 0, 0.1499], ["Sn", "2a", 0.6811, 0, 0.6532], ["O", "2a", 0.1153, 0, 0.7772], ["O", "2a", 0.2446, 0, 0.5303], ["O", "2a", 0.4383, 0, 0.1052], ["O", "2a", 0.5667, 0, 0.8463], ["O", "2a", 0.7909, 0, 0.4534], ["O", "2a", 0.9136, 0, 0.1893], ["O", "4b", 0.0144, 0.297, 0.4802], ["O", "4b", 0.1692, 0.1922, 0.1442], ["O", "4b", 0.351, 0.3019, 0.829]], "relaxed_in": "r²SCAN", "starting_structure": "a calculated one from the Materials Project"}, "ground_state": {"method": "r²SCAN", "program": "dft", "energy_above_hull_meV_per_atom": 34, "magnetic_order": "none"}, "notes_on_the_results": {"notes": ["The remaining notes are on the crystal's structure and ground state.", "Another structure of this formula, one from the Materials Project in space group Cmmm, lies 9 meV per atom below the crystal."]}, "run_times": {"this_property": ["r²SCAN relaxation in a fixed cell for the elastic constants, 9 runs (18 atoms, 100 k-points): from 11 s (4 steps) to 35 s (6 steps) on 16 vCPUs (AMD EPYC), summing to 3.9 min."]}}